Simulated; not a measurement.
{"series": "Permittivity and gap: perovskite SrTiO₃ with 1 Zr for Ti in 4 formula units, as a (hkl) film at +2% biaxial strain", "what_changes": "the film's plane", "about": "These values are gathered from the members' own records, and the series may have further members that aren't given here. A pair of members is compared in the methods that have both. The methods disagree on it if two put it in opposite orders, each by more than any stated margin, and it's otherwise too close to tell if one is within that margin. Signs are counted likewise. A percentage is null where the mean size is within the margin. Agreement between methods doesn't show that they're right.", "quantities": [{"quantity": "1000 over the static permittivity normal to the film", "methods_and_checks": ["DFT in VASP at 0 K, in small ordered cells, from structures that the learned potential PET-MAD proposed. Each functional has its own relaxations. A ferroelectric cell's permittivity is that of one frozen domain. So a dopant or strain that makes it more polar can lower it here, and yet raise it at room temperature, by bringing the Curie point nearer. No such permittivity has a check against measurements. Of the checks against measurements that bear on such cells, r²SCAN+rVV10 passed 2 and missed 4, as the members' records say. It missed the check of changes with doping and alloying. A doped cell is one arrangement in one shape of cell, either of which can decide the sign of a change. Undoped SrTiO₃ is slightly ferroelectric here in r²SCAN+rVV10 and PBEsol, but not in the LDA, so a change that undoes this can raise its permittivity. The real crystal isn't polar even when cold, because of its ions' quantum motion, which is left out here."], "members": [{"member": "(001)", "note": "By formal charges, its ions' shifts give a polarisation in µC/cm² of 21.8 in r²SCAN+rVV10, 24.5 in PBEsol and 22 in the LDA. Its own record lists a doubt.", "r²SCAN+rVV10": 13.6, "PBEsol": 14.8, "LDA": 11.7}, {"member": "(110)", "note": "By formal charges, its ions' shifts give a polarisation in µC/cm² of 16.6 in r²SCAN+rVV10, 18.2 in PBEsol and 14.6 in the LDA. Its own record lists a doubt.", "r²SCAN+rVV10": 13.4, "PBEsol": 11.9, "LDA": 8.6}, {"member": "(111)", "note": "By formal charges, its ions' shifts give a polarisation in µC/cm² of 16.4 in r²SCAN+rVV10, 17.7 in PBEsol and 14.2 in the LDA. Its own record lists a doubt.", "r²SCAN+rVV10": 14.7, "PBEsol": 12.2, "LDA": 10.0}], "agreement": {"margin": 0.4, "all methods": {"on_each_member's_sign": {"agree": 3, "disagree": 0}, "on_each_pair's_order": {"agree": 0, "disagree": 1, "too_close_to_tell": 2}}, "PBEsol against r²SCAN+rVV10": {"on_each_member's_sign": {"agree": 3, "disagree": 0}, "on_each_pair's_order": {"agree": 0, "disagree": 1, "too_close_to_tell": 2}, "mean_difference": -0.933, "mean_absolute_difference_as_percent_of_the_mean_size": 12.5, "mean_absolute_difference_in_changes_between_members_as_percent_of_their_mean_size": 284.6}, "LDA against r²SCAN+rVV10": {"on_each_member's_sign": {"agree": 3, "disagree": 0}, "on_each_pair's_order": {"agree": 1, "disagree": 1, "too_close_to_tell": 1}, "mean_difference": -3.8, "mean_absolute_difference_as_percent_of_the_mean_size": 27.3, "mean_absolute_difference_in_changes_between_members_as_percent_of_their_mean_size": 223.1}}}, {"quantity": "1000 over the mean static permittivity", "methods_and_checks": ["DFT in VASP at 0 K, in small ordered cells, from structures that the learned potential PET-MAD proposed. Each functional has its own relaxations. A ferroelectric cell's permittivity is that of one frozen domain. So a dopant or strain that makes it more polar can lower it here, and yet raise it at room temperature, by bringing the Curie point nearer. No such permittivity has a check against measurements. Of the checks against measurements that bear on such cells, r²SCAN+rVV10 passed 2 and missed 4, as the members' records say. It missed the check of changes with doping and alloying. A doped cell is one arrangement in one shape of cell, either of which can decide the sign of a change. Undoped SrTiO₃ is slightly ferroelectric here in r²SCAN+rVV10 and PBEsol, but not in the LDA, so a change that undoes this can raise its permittivity. The real crystal isn't polar even when cold, because of its ions' quantum motion, which is left out here."], "members": [{"member": "(001)", "note": "By formal charges, its ions' shifts give a polarisation in µC/cm² of 21.8 in r²SCAN+rVV10, 24.5 in PBEsol and 22 in the LDA. Its own record lists a doubt.", "r²SCAN+rVV10": 15.8, "PBEsol": 16.1, "LDA": 14.8}, {"member": "(110)", "note": "By formal charges, its ions' shifts give a polarisation in µC/cm² of 16.6 in r²SCAN+rVV10, 18.2 in PBEsol and 14.6 in the LDA. Its own record lists a doubt.", "r²SCAN+rVV10": 15.0, "PBEsol": 13.2, "LDA": 10.8}, {"member": "(111)", "note": "By formal charges, its ions' shifts give a polarisation in µC/cm² of 16.4 in r²SCAN+rVV10, 17.7 in PBEsol and 14.2 in the LDA. Its own record lists a doubt.", "r²SCAN+rVV10": 15.5, "PBEsol": 13.3, "LDA": 11.8}], "agreement": {"margin": 0.4, "all methods": {"on_each_member's_sign": {"agree": 3, "disagree": 0}, "on_each_pair's_order": {"agree": 1, "disagree": 0, "too_close_to_tell": 2}}, "PBEsol against r²SCAN+rVV10": {"on_each_member's_sign": {"agree": 3, "disagree": 0}, "on_each_pair's_order": {"agree": 1, "disagree": 0, "too_close_to_tell": 2}, "mean_difference": -1.23, "mean_absolute_difference_as_percent_of_the_mean_size": 9.3, "mean_absolute_difference_in_changes_between_members_as_percent_of_their_mean_size": 312.5}, "LDA against r²SCAN+rVV10": {"on_each_member's_sign": {"agree": 3, "disagree": 0}, "on_each_pair's_order": {"agree": 2, "disagree": 0, "too_close_to_tell": 1}, "mean_difference": -2.97, "mean_absolute_difference_as_percent_of_the_mean_size": 19.2, "mean_absolute_difference_in_changes_between_members_as_percent_of_their_mean_size": 400.0}}}, {"quantity": "the permittivity between fields of ±1 MV/cm normal to the film", "methods_and_checks": ["DFT in VASP at 0 K, in small ordered cells, from structures that the learned potential PET-MAD proposed. Each functional has its own relaxations. Of the checks against measurements that bear on such cells, r²SCAN+rVV10 passed none and missed 1, as the members' records say. A doped cell is one arrangement in one shape of cell, either of which can decide the sign of a change."], "members": [{"member": "(001)", "note": "The field switches it in r²SCAN+rVV10 and PBEsol. Its own record lists a doubt.", "r²SCAN+rVV10": 159.0, "PBEsol": 172.0, "LDA": 124.0}, {"member": "(110)", "note": "The field switches it in PBEsol and the LDA. Its own record lists a doubt.", "r²SCAN+rVV10": 143.0, "PBEsol": 155.0, "LDA": 183.0}, {"member": "(111)", "note": "The field switches it in the LDA. Its own record lists a doubt.", "r²SCAN+rVV10": 70.4, "PBEsol": 82.8, "LDA": 195.0}], "agreement": {"margin": 4.3, "all methods": {"on_each_member's_sign": {"agree": 3, "disagree": 0}, "on_each_pair's_order": {"agree": 0, "disagree": 3}}, "PBEsol against r²SCAN+rVV10": {"on_each_member's_sign": {"agree": 3, "disagree": 0}, "on_each_pair's_order": {"agree": 3, "disagree": 0}, "mean_difference": 12.5, "mean_absolute_difference_as_percent_of_the_mean_size": 10.0, "mean_absolute_difference_in_changes_between_members_as_percent_of_their_mean_size": 1.1}, "LDA against r²SCAN+rVV10": {"on_each_member's_sign": {"agree": 3, "disagree": 0}, "on_each_pair's_order": {"agree": 0, "disagree": 3}, "mean_difference": 43.2, "mean_absolute_difference_as_percent_of_the_mean_size": 53.6, "mean_absolute_difference_in_changes_between_members_as_percent_of_their_mean_size": 180.1}}}, {"quantity": "the gap, in eV", "methods_and_checks": ["DFT in VASP at 0 K, in small ordered cells, from structures that the learned potential PET-MAD proposed. Each functional has its own relaxations, but for the hybrids and any G₀W₀, which are on the r²SCAN+rVV10 structures. Of the checks against measurements that bear on such cells, HSE06 passed 1 and missed none, as the members' records say. A doped cell is one arrangement in one shape of cell, either of which can decide the sign of a change."], "members": [{"member": "(001)", "note": "Its own record lists a doubt.", "r²SCAN+rVV10": 3.03, "PBEsol": 2.66, "LDA": 2.59, "HSE06": 4.17, "dielectric-dependent hybrid": 4.32}, {"member": "(110)", "note": "Its own record lists a doubt.", "r²SCAN+rVV10": 2.8, "PBEsol": 2.46, "LDA": 2.23, "HSE06": 3.95, "dielectric-dependent hybrid": 4.07}, {"member": "(111)", "note": "Its own record lists a doubt.", "r²SCAN+rVV10": 2.89, "PBEsol": 2.54, "LDA": 2.34, "HSE06": 4.03, "dielectric-dependent hybrid": 4.16}], "agreement": {"margin": 0.02, "all methods": {"on_each_member's_sign": {"agree": 3, "disagree": 0}, "on_each_pair's_order": {"agree": 3, "disagree": 0}}, "PBEsol against r²SCAN+rVV10": {"on_each_member's_sign": {"agree": 3, "disagree": 0}, "on_each_pair's_order": {"agree": 3, "disagree": 0}, "mean_difference": -0.353, "mean_absolute_difference_as_percent_of_the_mean_size": 12.2, "mean_absolute_difference_in_changes_between_members_as_percent_of_their_mean_size": 13.0}, "LDA against r²SCAN+rVV10": {"on_each_member's_sign": {"agree": 3, "disagree": 0}, "on_each_pair's_order": {"agree": 3, "disagree": 0}, "mean_difference": -0.52, "mean_absolute_difference_as_percent_of_the_mean_size": 17.9, "mean_absolute_difference_in_changes_between_members_as_percent_of_their_mean_size": 56.5}, "HSE06 against r²SCAN+rVV10": {"on_each_member's_sign": {"agree": 3, "disagree": 0}, "on_each_pair's_order": {"agree": 3, "disagree": 0}, "mean_difference": 1.14, "mean_absolute_difference_as_percent_of_the_mean_size": 39.3, "mean_absolute_difference_in_changes_between_members_as_percent_of_their_mean_size": 4.3}, "dielectric-dependent hybrid against r²SCAN+rVV10": {"on_each_member's_sign": {"agree": 3, "disagree": 0}, "on_each_pair's_order": {"agree": 3, "disagree": 0}, "mean_difference": 1.28, "mean_absolute_difference_as_percent_of_the_mean_size": 43.9, "mean_absolute_difference_in_changes_between_members_as_percent_of_their_mean_size": 8.7}}}]}